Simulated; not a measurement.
{"formula": "Zn2Sc2O5", "space_group": "R3m", "property": "band gap", "method": {"name": "HSE06, without phonons or spin–orbit coupling, but for the values that name the coupling", "program": "dft"}, "structure": {"cell": {"a": 3.341, "c": 34.065}, "sites": [["Zn", "3a", 0, 0, 0], ["Zn", "3a", 0, 0, 0.1607], ["Sc", "3a", 0, 0, 0.4138], ["Sc", "3a", 0, 0, 0.5801], ["O", "3a", 0, 0, 0.0808], ["O", "3a", 0, 0, 0.2181], ["O", "3a", 0, 0, 0.3516], ["O", "3a", 0, 0, 0.4765], ["O", "3a", 0, 0, 0.9427]], "relaxed_in": "r²SCAN", "starting_structure": "a calculated one from the Alexandria database"}, "values": {"band_gap_eV": 4.26, "gap_type": "direct", "valence_top_at": "Γ", "conduction_bottom_at": "Γ", "least_direct_gap_eV": 4.26, "band_gap_with_spin_orbit_eV": 4.24}, "ground_state": {"method": "r²SCAN", "program": "dft", "energy_above_hull_meV_per_atom": 106, "band_gap_eV": 3.04, "magnetic_order": "none"}, "notes_on_the_results": {"notes": ["The gap with spin–orbit coupling is HSE06's, less the 0.02 eV that the coupling takes from the gap in r²SCAN on this structure."], "on_the_method": {"known_error": "In our tests on crystals other than halides to which it gave 4 to 6 eV, HSE06 missed 14 measured band gaps by 0.4 eV on average, nearly always too narrow, and 28 edges of absorption by as much, either way."}}, "run_times": {"this_property": ["HSE06 single point with band energies (9 atoms, 64 k-points, bands at 2 k-points): 10 s on 16 vCPUs (AMD EPYC).", "r²SCAN+SOC single point with band energies (9 atoms, 100 k-points, with a search for the band edges over many further k-points): 14 s on 16 vCPUs (AMD EPYC).", "Together these used 6.4 vCPU-minutes.", "Of these, the runs added for a study of the band edges with spin–orbit coupling (methods run: r²SCAN+SOC) used 3.7 vCPU-minutes.", "A calculation may also rest on runs that weren't added for it."]}}